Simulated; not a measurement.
{"formula": "CuMnV4O12", "space_group": "C2", "property": "magnetic ordering temperature, exchange couplings and magnons", "method": {"name": "r²SCAN+U (U = 1.7 eV on Mn and 1 eV on V) fit to collinear orders' energies, with a classical Monte Carlo", "program": "The DFT code and UppASD 6.0.2", "known_error": "On oxides and fluorides with a U it was mostly too low, and came within a quarter of the measured ordering temperature for 7 of 9 in our first test but only 1 of 11 in a second, where it gave 0.1 to 2 times the measured one, and it was far too high for a ferromagnetic iodide."}, "notes": ["The couplings are from the energies of collinear orders, with the relaxed crystal held. 15 runs were made, in cells of up to 36 atoms. The k-meshes have 40 to 75 points.", "In a ferrimagnet the Curie–Weiss temperature describes only the susceptibility far above the transition, and says little about the transition itself.", "This fit gave KCuF₃ five times its measured temperature, so with spins on Cu its temperatures may be far too high.", "The Curie–Weiss temperature is much rougher than an ordering temperature, and can have the wrong sign where couplings compete.", "A coupling's neighbours are the number of such pairs that an atom of its first site has, on average.", "With a U the couplings and magnons may still be too strong. Classical spins order too low, which can hide that in the temperature.", "The remaining notes are on the crystal's structure and ground state.", "r²SCAN binds monovalent Cu in oxides too weakly against divalent Cu and the metal, by about 0.1 eV for each Cu atom in our test against measurement. So it makes Cu₂O unstable against CuO and Cu, though the real one is stable.", "r²SCAN+U can choose the wrong magnetic order, or give one to a crystal that really has none."], "caution": "Some of these results are doubtful; see the notes after them.", "values": {"curie_temperature_K": 26, "mean_field_temperature_K": 40, "curie_weiss_temperature_K": 6.6, "model_keeps_the_order": true, "magnon_bandwidth_meV": 15, "spin_wave_stiffness_meV_Å2": 35, "exchange_stiffness_pJ_per_m": 0.23, "mean_spins_with_what_they_induce_μB": {"Cu": 1.0, "Mn": 5.0}, "chief_couplings": [{"pair": "Cu–Mn", "distance_Å": 3.29, "neighbours": 2, "spins": "opposed", "J_meV": -3.1}, {"pair": "Cu–Mn", "distance_Å": 5.66, "neighbours": 2, "spins": "opposed", "J_meV": -0.52}, {"pair": "Cu–Mn", "distance_Å": 7.14, "neighbours": 2, "spins": "opposed", "J_meV": -0.13}, {"pair": "Mn–Mn", "distance_Å": 6.63, "neighbours": 4, "spins": "parallel", "J_meV": 1.19}]}, "structure": {"cell": {"a": 9.857, "b": 8.876, "c": 5.859, "beta": 109.14}, "sites": [["Cu", "2a", 0, 0.0024, 0], ["Mn", "2b", 0, 0.1705, 0.5], ["V", "4c", 0.1993, 0.4996, 0.4862], ["V", "4c", 0.2018, 0.6797, 0.9875], ["O", "4c", 0.1159, 0.1645, 0.9075], ["O", "4c", 0.1223, 0.0047, 0.4105], ["O", "4c", 0.1385, 0.581, 0.1923], ["O", "4c", 0.1376, 0.5987, 0.698], ["O", "4c", 0.1474, 0.3224, 0.4704], ["O", "4c", 0.1449, 0.8562, 0.9776]], "relaxed_in": "r²SCAN+U (U = 1.7 eV on Mn and 1 eV on V)", "starting_structure": "a calculated one from the Alexandria database"}, "ground_state": {"method": "r²SCAN+U", "program": "dft", "energy_above_hull_meV_per_atom": 14, "magnetic_order": "ferrimagnetic"}, "notes_on_the_results": {"notes": ["They are fitted to E = −Σ J e·e over pairs of unit vectors, so a positive J favours parallel spins. There are 7 couplings, out to 7.1 Å, which take in those of longer bonds. Of the couplings, 3 are too small to tell from none, and taken as none. The fit misses the energies by 0.11 meV per spin, where those energies span 8.7 meV per spin. So large a misfit could hide weak couplings that matter, so the results are rough.", "All of one atom's couplings add up to: Cu +7.51, Mn +12.3 meV. In such a sum each counts as positive where it favours this order. In the model, parallel spins lie 7.5 meV per spin above this order, with the structure held.", "In the model this order is stable against every small turn, so no spiral, canting or other order lies lower.", "The magnons are from linear spin-wave theory without anisotropy. Their stiffness is the geometric mean of three principal values that run from 27 to 46 meV Å².", "With the same couplings, quantum spins that all had one S would have mean-field and Curie–Weiss temperatures (S + 1)/S times as large as these classical ones. But the model's moments differ in size, and if the real spins do too, no such factor holds.", "The remaining notes are on the crystal's structure and ground state.", "The crystal has moments on Cu, which has no U, and in our tests on such compounds so narrow a gap in r²SCAN+U was typically a seventh of HSE06's."]}, "run_times": {"this_property": ["r²SCAN+U single point, 15 runs (spin-polarised): from 15 s (18 atoms, 75 k-points) to 99 s (36 atoms, 48 k-points) on 16 vCPUs (AMD EPYC), summing to 12 min.", "UppASD, classical Heisenberg Monte Carlo temperature scan with the model's ground state and spin waves (2 spins and 8 couplings per cell, supercells of some thousands of spins): 14 s on 16 vCPUs (Intel Xeon).", "Together these used 3.3 vCPU-hours."]}}